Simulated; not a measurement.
{"series": "Ni adatoms on monolayer MoS₂, under strain", "what_changes": "the biaxial strain", "about": "These values are gathered from the members' own records, and the series may have further members that aren't given here. A pair of members is compared in the methods that have both. The methods disagree on it if two put it in opposite orders, each by more than any stated margin, and it's otherwise too close to tell if one is within that margin. Signs are counted likewise. A percentage is null where the mean size is within the margin. Agreement between methods doesn't show that they're right.", "quantities": [{"quantity": "barrier for hopping, in the easiest direction, in eV", "methods_and_checks": ["Plane-wave PAW in the DFT code. Sites and paths were searched on a learned potential that was corrected to each member's first method, and were converged in every semilocal one, while any hybrid's values are single points. A barrier for hopping is the highest saddle on the lowest route that was found from the adatom's lowest site to a copy of it, less that site's energy. On flat faces, mostly of metals, r²SCAN+rVV10's barriers have a median error of 26% against 87 measurements, which misses our mark of 20%. Only 9 of them weren't on metals."], "members": [{"member": "no strain", "note": "Its own record lists a doubt.", "r²SCAN+rVV10": 0.907, "rev-vdW-DF2": 0.829, "PBEsol": 0.912, "HSE06": 0.783}, {"member": "1.5% of biaxial tension", "note": "Its own record lists a doubt.", "r²SCAN+rVV10": 0.864, "rev-vdW-DF2": 0.789, "PBEsol": 0.869, "HSE06": 0.741}, {"member": "3% of biaxial tension", "note": "Its own record lists a doubt.", "r²SCAN+rVV10": 0.817, "rev-vdW-DF2": 0.746, "PBEsol": 0.822, "HSE06": 0.696}], "agreement": {"margin": 0.02, "all methods": {"on_each_member's_sign": {"agree": 3, "disagree": 0}, "on_each_pair's_order": {"agree": 3, "disagree": 0}}, "rev-vdW-DF2 against r²SCAN+rVV10": {"on_each_member's_sign": {"agree": 3, "disagree": 0}, "on_each_pair's_order": {"agree": 3, "disagree": 0}, "mean_difference": -0.0747, "mean_absolute_difference_as_percent_of_the_mean_size": 8.7, "mean_absolute_difference_in_changes_between_members_as_percent_of_their_mean_size": 7.8}, "PBEsol against r²SCAN+rVV10": {"on_each_member's_sign": {"agree": 3, "disagree": 0}, "on_each_pair's_order": {"agree": 3, "disagree": 0}, "mean_difference": 0.005, "mean_absolute_difference_as_percent_of_the_mean_size": 0.6, "mean_absolute_difference_in_changes_between_members_as_percent_of_their_mean_size": 0.0}, "HSE06 against r²SCAN+rVV10": {"on_each_member's_sign": {"agree": 3, "disagree": 0}, "on_each_pair's_order": {"agree": 3, "disagree": 0}, "mean_difference": -0.123, "mean_absolute_difference_as_percent_of_the_mean_size": 14.2, "mean_absolute_difference_in_changes_between_members_as_percent_of_their_mean_size": 3.3}}}, {"quantity": "adsorption energy, in eV", "methods_and_checks": ["Plane-wave PAW in the DFT code. Sites and paths were searched on a learned potential that was corrected to each member's first method, and were converged in every semilocal one, while any hybrid's values are single points. An adsorption energy is from the clean slab and the free atom, and is negative where the atom binds. Against 26 measured adsorption energies of metal atoms, nearly all on metals, r²SCAN+rVV10's median error is 26% (0.53 eV; always guessing the measured median gives 15%), and it binds too strongly in 21. That misses our mark of 10%."], "members": [{"member": "no strain", "note": "Its own record lists a doubt.", "r²SCAN+rVV10": -3.271, "rev-vdW-DF2": -3.424, "PBEsol": -4.042, "HSE06+D3(BJ)": -2.423}, {"member": "1.5% of biaxial tension", "note": "Its own record lists a doubt.", "r²SCAN+rVV10": -3.331, "rev-vdW-DF2": -3.483, "PBEsol": -4.099, "HSE06+D3(BJ)": -2.478}, {"member": "3% of biaxial tension", "note": "Its own record lists a doubt.", "r²SCAN+rVV10": -3.391, "rev-vdW-DF2": -3.54, "PBEsol": -4.155, "HSE06+D3(BJ)": -2.529}], "agreement": {"margin": 0.02, "all methods": {"on_each_member's_sign": {"agree": 3, "disagree": 0}, "on_each_pair's_order": {"agree": 3, "disagree": 0}}, "rev-vdW-DF2 against r²SCAN+rVV10": {"on_each_member's_sign": {"agree": 3, "disagree": 0}, "on_each_pair's_order": {"agree": 3, "disagree": 0}, "mean_difference": -0.151, "mean_absolute_difference_as_percent_of_the_mean_size": 4.5, "mean_absolute_difference_in_changes_between_members_as_percent_of_their_mean_size": 3.3}, "PBEsol against r²SCAN+rVV10": {"on_each_member's_sign": {"agree": 3, "disagree": 0}, "on_each_pair's_order": {"agree": 3, "disagree": 0}, "mean_difference": -0.768, "mean_absolute_difference_as_percent_of_the_mean_size": 23.0, "mean_absolute_difference_in_changes_between_members_as_percent_of_their_mean_size": 5.8}, "HSE06+D3(BJ) against r²SCAN+rVV10": {"on_each_member's_sign": {"agree": 3, "disagree": 0}, "on_each_pair's_order": {"agree": 3, "disagree": 0}, "mean_difference": 0.854, "mean_absolute_difference_as_percent_of_the_mean_size": 25.6, "mean_absolute_difference_in_changes_between_members_as_percent_of_their_mean_size": 11.7}}}]}